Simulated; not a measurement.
{"formula": "Cs2BaU2O7", "space_group": "I4/mmm", "property": "magnetic ground state among collinear orders", "method": {"name": "r²SCAN+U (U = 1 eV on uranium)", "program": "dft", "known_error": "On oxides and halides of Ce and uranium we have tested it on only two measured magnets, which are too few to give its error."}, "notes": ["The moments are spins alone, and a site's is that within a sphere whose radius is about 0.4 of its atom's shortest bond.", "A label such as O2 counts that element's sites, in the structure's order.", "The values with spin–orbit coupling rest on a further run, with no atom moved and the spins started along c. All the others leave it out. A small change in an actinide's spin doesn't show that the coupling matters little.", "The moments on uranium are the spins alone, without the orbital moment, which opposes the spin and is usually as large or larger. The real moments on uranium, and their order, may be quite different, or they may vanish.", "In our tests on UO₂, CeO₂ and CeF₃, the gap in r²SCAN+U was about 1 to 3 eV too narrow (against the measured gaps in Chen and Kaltsoyannis, J. Phys. Chem. C 126, 11426, 2022; Lukens et al., Chemical Science, 2023; and Itoh et al., Journal of Luminescence, 2009).", "With spin–orbit coupling a gap in r²SCAN+U is usually too narrow, so it needn't be nearer the real one than the gap without."], "caution": "Some of these results are doubtful; see the notes after them.", "values": {"magnetic_order": "antiferromagnetic", "kind_of_order_is_decided_in_this_method": true, "net_moment_μB_per_formula_unit": 0.0, "site_moments_μB": {"U": [0.85, -0.85], "O2": [0.04, -0.04]}, "with_spin_orbit": {"sizes_of_spin_moments_μB": {"U": 0.8}}, "without_it_on_the_same_k_points": {"sizes_of_spin_moments_μB": {"U": 0.85}}, "list_of_orders": [{"order": "the ground state's order (spins opposed in all of the U–U pairs at 4.37 Å, all at 4.41 Å and half at 8.14 Å)", "energy_meV_per_magnetic_atom": -8.8}, {"order": "spins opposed in all of the U–U pairs at 4.37 Å, half at 4.41 Å and half at 8.14 Å", "energy_meV_per_magnetic_atom": -6.3}, {"order": "spins opposed in none of the U–U pairs at 4.37 Å, all at 4.41 Å and half at 8.14 Å", "energy_meV_per_magnetic_atom": -4.9}, {"order": "spins opposed in all of the U–U pairs at 4.37 Å, none at 4.41 Å and none at 8.14 Å", "energy_meV_per_magnetic_atom": -4.1}, {"order": "parallel spins", "energy_meV_per_magnetic_atom": 0}]}, "structure": {"cell": {"a": 4.405, "c": 23.786}, "sites": [["Cs", "4e", 0, 0, 0.1928], ["Ba", "2a", 0, 0, 0], ["U", "4e", 0, 0, 0.4082], ["O", "2b", 0, 0, 0.5], ["O", "4e", 0, 0, 0.3249], ["O", "8g", 0, 0.5, 0.0829]], "relaxed_in": "r²SCAN+U (U = 1 eV on uranium)", "starting_structure": "a calculated one from the Alexandria database"}, "ground_state": {"method": "r²SCAN+U", "program": "dft", "energy_above_hull_meV_per_atom": 0}, "notes_on_the_results": {"notes": ["By their coarse meshes of k-points, the list's energies can be several meV off.", "Spins are opposed in all of the U–U pairs at 4.37 Å and in all at 4.41 Å. The pairs that O bridges at over 140° are U–O–U at 4.37 Å (180°) and 4.41 Å (169°), all opposed.", "This is the lowest state found from nine collinear starts. The list's distances and energies, per U, are from rougher runs with fewer k-points, on the structure relaxed from parallel spins. With the full k-points, and relaxed only where that promised a gain, this state lies 8.7 meV per U below parallel spins. Relaxing this order promised next to no gain, so its structure is the one to which the parallel start relaxed. The list leaves out further states, from −3.9 up.", "The electrons with a U may settle in several states, and this is the lowest that a search found in this cell."]}}